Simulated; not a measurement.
{"material": "amorphous SiO₂/largely crystalline HfO₂ with an oxide layer of 75% Li and 25% Ba", "family": "dipole layers between amorphous silica and largely crystalline hafnia", "design": {"dopant": "Li", "codopant": "Ba", "share": 25}, "added_cations_1e14_per_cm2": {"Ba": 1.81, "Li": 5.44}, "method": "Learned potentials made this structure. NEP89 quenched the two films, and PET-MAD relaxed them, and then, with every mass set to 25 u, melted the middle of the stack at 5000 K, held it at 3200 K for 4.5 ps, cooled it to 1400 K in 9 ps and then to 100 K, and relaxed it. r²SCAN at 500 eV (PAW, Γ point, dipole correction) then relaxed it for up to 12 steps, towards 0.12 eV/Å. Atoms tagged 0 stayed where the potentials put them, and those tagged 2 moved as one body. The undoped stacks' and crystalline oxides' values were calculated beforehand in the DFT code, with the same PAW files. A threshold shift is the vacuum step of a blank, which is the same stack with a layer of HfO₂, less this stack's.", "check_against_measurements": "This method missed its check: for six elements, differences between mean shifts were 0.32 V off, where 0.25 was allowed and predicting no change gives 0.44. That supports a large change's direction, and not its size. The other quantities are unchecked. No measured shift was compared for Ba. No measured shift was compared for Li.", "limits": "There is no silicon channel, gate metal or fixed charge, and the layer was put at the interface by hand. The potentials have no explicit long-range electrostatics. PET-MAD's energies favour large dipoles more than r²SCAN's do, so it probably exaggerates differences between layers. The slab's free faces can set its gap. The melt's height is fixed by an assumed volume for each oxide, which the added thickness mostly repeats.", "note": "This is one small glass. Its step scatters from glass to glass by 0.6 to 1.2 V, depending on the layer, so only the mean of many is a prediction. A state's shares are as the DFT code divides it among the atoms, and another division would give other shares.", "zero_of_the_shifts": "The blank only adds HfO₂ to HfO₂, which should shift nothing, yet its vacuum step lies 0.26 ± 0.05 V from that of the stack with no layer, for an unknown cause. So the zero of these shifts is unsure by about that much, and those from the blank were mostly more negative than the measured ones.", "threshold_shift_of_all_cells_V": {"mean": -1.077, "standard_error": 0.077, "cells": 126, "mean_from_the_stack_with_no_layer": -0.805}, "r2SCAN": {"vacuum_step_hafnia_less_silica_eV": -1.462, "slab_gap_eV": 3.417, "highest_filled_state_shares": {"O": 0.94, "Si": 0.05, "Hf": 0.0, "Li": 0.01, "Ba": 0.0}, "lowest_empty_state_shares": {"O": 0.4, "Si": 0.0, "Hf": 0.55, "Li": 0.0, "Ba": 0.05}, "threshold_shift_V": -0.131, "largest_force_left_eV_per_angstrom": 0.081, "dopants": {"Ba": {"effective_coordination_number": 6.23, "oxygen_bond_angstrom": 2.715, "share_of_its_oxygens_on_Si": 0.53, "share_of_its_oxygens_on_Hf": 0.53}, "Li": {"effective_coordination_number": 2.85, "oxygen_bond_angstrom": 1.907, "share_of_its_oxygens_on_Si": 0.59, "share_of_its_oxygens_on_Hf": 0.71}}, "Si_O_Si_bridges": 42, "oxygens_on_one_Si": 12, "O_O_bonds": 0}, "structure_from_the_learned_potentials": {"cell_angstrom": [10.5, 10.5, 28.0], "elements": "O O O Si O Si O Si O O O Si Si O Si O Si O O Si O O O Si Si O O O Si Si O Si O Si O Si O Si O Si O O Si O Si O O O O Si O O O O O O O O O O Si O Si O Si O O O O O Si O O O O O Hf O Hf Hf Hf Hf O O O O Hf O O Hf O O Hf O O Hf O O Hf O O O Hf O O O O Hf O Hf Hf O O O Hf O Hf O Hf O Hf O O Hf O O O O O O O O O O Hf Hf O Hf O Hf O O Hf O O O O Li Ba Li Li O Li O Li Li Ba", "tags": "0001011001011100000101101101110001101010100110110100101011000011010100011111211122112121222222122211211121212212221112121112222121121121221221121111111111111", "positions_angstrom": [[5.747, 2.725, 7.714], [1.735, 3.892, 5.746], [0.318, 4.396, 7.892], [6.39, 2.923, 9.215], [6.294, 5.914, 7.574], [1.783, 1.862, 13.82], [2.012, 4.573, 9.871], [0.259, 4.372, 6.265], [9.318, 0.576, 5.484], [9.99, 10.125, 14.45], [5.131, 6.697, 5.479], [6.186, 8.573, 13.949], [0.35, 4.488, 9.534], [10.231, 4.12, 12.842], [8.843, 1.992, 6.144], [10.344, 5.91, 5.862], [7.461, 5.685, 8.676], [9.013, 8.357, 6.124], [1.593, 8.544, 7.848], [6.668, 7.825, 10.75], [6.5, 4.325, 5.524], [5.586, 8.787, 9.982], [2.576, 0.464, 13.983], [5.953, 2.95, 6.125], [1.462, 8.392, 9.478], [2.842, 3.003, 13.281], [3.918, 0.04, 8.711], [9.76, 5.393, 10.199], [9.368, 8.907, 11.098], [4.226, 8.918, 9.117], [9.634, 3.344, 5.654], [9.035, 6.769, 6.326], [1.346, 0.962, 8.516], [2.514, 5.924, 10.703], [0.237, 3.034, 10.391], [6.416, 5.857, 5.945], [0.2, 9.134, 10.179], [2.049, 9.017, 6.365], [7.107, 1.542, 9.836], [10.226, 0.905, 8.547], [6.761, 6.312, 10.071], [4.352, 7.884, 7.817], [3.193, 3.701, 6.474], [1.41, 6.889, 9.96], [3.32, 9.674, 14.685], [0.735, 9.336, 5.508], [2.9, 8.876, 10.066], [8.172, 8.243, 10.266], [9.304, 1.963, 7.713], [8.319, 1.129, 10.804], [8.743, 6.346, 7.899], [9.842, 10.011, 7.82], [9.878, 8.042, 12.359], [4.4, 3.028, 5.561], [8.652, 2.235, 11.947], [3.531, 5.275, 6.955], [5.26, 3.341, 10.243], [2.043, 5.707, 12.254], [7.236, 1.981, 5.809], [2.794, 10.474, 6.473], [9.833, 9.723, 6.22], [7.792, 6.409, 5.371], [10.195, 2.823, 11.922], [7.296, 9.677, 14.416], [3.943, 6.858, 6.581], [9.673, 0.903, 10.006], [7.516, 4.09, 8.993], [7.41, 3.811, 16.655], [2.828, 7.73, 5.768], [3.059, 2.506, 7.596], [2.815, 0.906, 7.826], [8.45, 10.219, 11.653], [5.367, 5.633, 18.061], [2.081, 5.468, 18.01], [3.705, 10.07, 16.188], [0.32, 6.258, 14.351], [0.351, 5.701, 22.199], [9.349, 7.822, 15.629], [0.234, 8.242, 14.18], [0.476, 0.424, 18.651], [2.102, 8.366, 21.094], [7.35, 5.702, 22.199], [0.424, 2.039, 17.542], [10.489, 9.646, 17.242], [7.351, 6.954, 20.615], [6.208, 7.443, 15.145], [9.1, 8.365, 21.097], [5.625, 3.088, 19.004], [7.348, 4.23, 20.811], [5.597, 3.114, 21.101], [0.349, 9.48, 20.811], [9.098, 4.554, 22.626], [7.351, 0.45, 22.205], [7.348, 1.703, 20.623], [6.489, 7.948, 12.387], [0.35, 0.449, 22.205], [5.605, 9.802, 22.626], [2.1, 4.552, 22.629], [1.445, 4.724, 13.856], [8.784, 3.368, 18.895], [7.353, 9.483, 20.808], [3.523, 2.685, 16.674], [6.281, 7.394, 17.191], [1.069, 2.708, 15.005], [5.595, 1.746, 22.578], [5.348, 8.224, 18.95], [2.098, 6.994, 22.567], [9.178, 2.959, 17.005], [5.6, 6.997, 22.569], [3.849, 5.702, 22.197], [3.948, 2.0, 18.465], [3.846, 4.228, 20.809], [9.098, 9.801, 22.629], [9.102, 1.744, 22.578], [1.776, 3.718, 17.0], [2.371, 8.168, 18.948], [8.81, 9.716, 16.009], [2.097, 1.742, 22.58], [7.357, 0.316, 18.665], [5.597, 4.556, 22.623], [3.821, 9.408, 18.057], [2.328, 3.09, 18.984], [2.521, 0.364, 18.63], [2.098, 3.111, 21.104], [0.35, 6.953, 20.614], [3.85, 6.954, 20.614], [2.102, 9.8, 22.624], [5.272, 0.367, 18.475], [9.102, 6.995, 22.571], [2.661, 4.936, 15.426], [4.045, 7.557, 16.962], [0.35, 1.702, 20.622], [10.336, 4.523, 16.569], [4.665, 9.219, 13.864], [9.098, 3.114, 21.103], [3.619, 6.454, 18.613], [3.847, 1.703, 20.622], [5.603, 8.366, 21.095], [7.846, 6.295, 17.767], [3.852, 0.449, 22.205], [3.854, 9.482, 20.811], [8.226, 1.062, 16.998], [7.043, 4.536, 18.416], [0.35, 4.229, 20.812], [7.359, 9.138, 17.478], [9.124, 10.399, 19.376], [0.718, 1.675, 12.554], [5.322, 5.152, 10.573], [3.057, 2.318, 10.757], [3.156, 6.816, 15.463], [3.866, 3.47, 15.013], [2.227, 8.444, 14.617], [10.059, 5.967, 11.892], [4.016, 6.299, 10.567], [9.301, 5.839, 15.424], [8.524, 0.217, 13.423], [10.489, 6.953, 17.931]]}, "structure_after_r2SCAN": {"cell_angstrom": [10.5, 10.5, 28.0], "elements": "O O O Si O Si O Si O O O Si Si O Si O Si O O Si O O O Si Si O O O Si Si O Si O Si O Si O Si O Si O O Si O Si O O O O Si O O O O O O O O O O Si O Si O Si O O O O O Si O O O O O Hf O Hf Hf Hf Hf O O O O Hf O O Hf O O Hf O O Hf O O Hf O O O Hf O O O O Hf O Hf Hf O O O Hf O Hf O Hf O Hf O O Hf O O O O O O O O O O Hf Hf O Hf O Hf O O Hf O O O O Li Ba Li Li O Li O Li Li Ba", "tags": "0001011001011100000101101101110001101010100110110100101011000011010100011111211122112121222222122211211121212212221112121112222121121121221221121111111111111", "positions_angstrom": [[5.747, 2.725, 7.714], [1.735, 3.892, 5.746], [0.318, 4.396, 7.892], [6.371, 2.945, 9.211], [6.294, 5.914, 7.574], [1.742, 1.914, 13.721], [1.983, 4.579, 9.88], [0.259, 4.372, 6.265], [9.318, 0.576, 5.484], [9.846, 10.171, 14.368], [5.131, 6.697, 5.479], [6.065, 8.6, 13.83], [0.328, 4.508, 9.522], [10.204, 4.153, 12.726], [8.843, 1.992, 6.144], [10.344, 5.91, 5.862], [7.461, 5.685, 8.676], [9.013, 8.357, 6.124], [1.593, 8.544, 7.848], [6.653, 7.847, 10.685], [6.5, 4.325, 5.524], [5.576, 8.822, 9.947], [2.531, 0.514, 13.833], [5.953, 2.95, 6.125], [1.447, 8.404, 9.473], [2.803, 3.057, 13.193], [3.918, 0.04, 8.711], [9.727, 5.41, 10.175], [9.313, 8.945, 11.019], [4.204, 8.914, 9.109], [9.634, 3.344, 5.654], [9.035, 6.769, 6.326], [1.346, 0.962, 8.516], [2.522, 5.95, 10.647], [0.181, 3.033, 10.304], [6.416, 5.857, 5.945], [0.187, 9.163, 10.16], [2.049, 9.017, 6.365], [7.065, 1.546, 9.802], [10.226, 0.905, 8.547], [6.765, 6.32, 10.061], [4.352, 7.884, 7.817], [3.193, 3.701, 6.474], [1.374, 6.901, 9.95], [3.234, 9.713, 14.539], [0.735, 9.336, 5.508], [2.88, 8.886, 10.066], [8.138, 8.289, 10.155], [9.304, 1.963, 7.713], [8.277, 1.14, 10.762], [8.743, 6.346, 7.899], [9.842, 10.011, 7.82], [9.77, 8.062, 12.278], [4.4, 3.028, 5.561], [8.607, 2.255, 11.898], [3.531, 5.275, 6.955], [5.248, 3.373, 10.24], [2.165, 5.753, 12.225], [7.236, 1.981, 5.809], [2.794, 10.474, 6.473], [9.833, 9.723, 6.22], [7.792, 6.409, 5.371], [10.153, 2.837, 11.838], [7.152, 9.718, 14.296], [3.943, 6.858, 6.581], [9.646, 0.89, 9.996], [7.516, 4.09, 8.993], [7.125, 3.79, 16.512], [2.828, 7.73, 5.768], [3.059, 2.506, 7.596], [2.815, 0.906, 7.826], [8.36, 10.229, 11.595], [5.122, 5.659, 17.932], [1.815, 5.462, 17.89], [3.624, 10.105, 16.04], [0.237, 6.315, 14.16], [0.081, 5.722, 22.034], [9.198, 7.83, 15.469], [0.12, 8.304, 14.084], [0.228, 0.465, 18.511], [1.832, 8.387, 20.929], [7.08, 5.723, 22.034], [0.16, 2.046, 17.353], [10.264, 9.629, 17.156], [7.082, 6.975, 20.45], [6.034, 7.481, 15.023], [8.83, 8.386, 20.932], [5.354, 3.106, 18.848], [7.079, 4.251, 20.646], [5.328, 3.136, 20.936], [0.08, 9.502, 20.646], [8.829, 4.575, 22.461], [7.082, 0.471, 22.04], [7.078, 1.725, 20.458], [6.447, 7.948, 12.312], [0.081, 0.47, 22.04], [5.335, 9.824, 22.461], [1.83, 4.573, 22.463], [1.398, 4.779, 13.749], [8.549, 3.411, 18.735], [7.083, 9.504, 20.642], [3.311, 2.71, 16.539], [6.054, 7.409, 17.071], [0.994, 2.749, 14.881], [5.325, 1.767, 22.412], [5.1, 8.242, 18.803], [1.829, 7.015, 22.401], [8.918, 2.984, 16.849], [5.33, 7.018, 22.403], [3.579, 5.723, 22.032], [3.7, 1.995, 18.314], [3.577, 4.25, 20.643], [8.828, 9.822, 22.464], [8.832, 1.765, 22.412], [1.55, 3.711, 16.857], [2.122, 8.17, 18.784], [8.628, 9.717, 15.891], [1.828, 1.763, 22.414], [7.107, 0.331, 18.504], [5.328, 4.577, 22.458], [3.584, 9.416, 17.909], [2.055, 3.071, 18.821], [2.263, 0.362, 18.45], [1.828, 3.133, 20.938], [0.08, 6.974, 20.448], [3.581, 6.976, 20.448], [1.833, 9.821, 22.459], [5.027, 0.373, 18.357], [8.833, 7.016, 22.406], [2.534, 4.995, 15.353], [3.815, 7.573, 16.813], [0.08, 1.723, 20.456], [10.103, 4.516, 16.352], [4.557, 9.259, 13.682], [8.828, 3.135, 20.937], [3.357, 6.464, 18.448], [3.577, 1.724, 20.456], [5.333, 8.387, 20.929], [7.606, 6.291, 17.623], [3.583, 0.47, 22.039], [3.585, 9.503, 20.645], [8.0, 1.069, 16.843], [6.775, 4.538, 18.259], [0.08, 4.25, 20.646], [7.153, 9.135, 17.344], [8.866, 10.436, 19.237], [0.683, 1.703, 12.457], [5.306, 5.182, 10.567], [3.049, 2.301, 10.725], [3.026, 6.873, 15.273], [3.8, 3.58, 14.971], [2.116, 8.511, 14.481], [9.915, 6.008, 11.874], [4.01, 6.342, 10.396], [9.2, 5.876, 15.18], [8.399, 0.254, 13.347], [10.236, 6.932, 17.796]]}, "run_times": ["melt and quench of 2 cells with the learned potential PET-MAD, 64 runs (157 atoms): 1,957 to 4,808 s each on 4 vCPUs (AMD EPYC, Intel Xeon).", "r²SCAN relaxation, 126 runs (157 atoms): 85 to 944 s each on 16 vCPUs (AMD EPYC, Intel Xeon).", "HSE06 single point, 4 runs (157 atoms): 383 to 562 s each on 16 vCPUs (AMD EPYC)."]}